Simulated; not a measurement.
{"formula": "SrLa2Pd9", "space_group": "R-3m", "property": "optical response and colour of a metal", "method": {"name": "r²SCAN", "program": "dft", "known_error": "In our tests on 21 metals, its reflectance near 633 nm missed the measured one by 4 percentage points in the median, but by 19 to 28 in copper, TiN and AuAl₂, and in an earlier test by 38 in VN."}, "notes": ["The spectrum is that of independent particles, without local fields or spin–orbit coupling. The free electrons' damping isn't calculated, but taken as 0.1 eV. The transitions between bands are smeared by 0.1 eV, and their lifetimes, which would smooth peaks and dips, are left out.", "A reflectance is a flat surface's at normal incidence, and the colour is that of its mirror reflection in daylight. They and ε are means over polarisations. The film is free-standing and has that mean ε, and the sunlight is AM1.5G. The sphere is far smaller than the wavelength, and a value for a range is a mean over photon energy.", "r²SCAN misplaces the f levels of La, so the transitions from or to them are unreliable.", "The lowest plasmon is taken as the first energy at which ε₁ rises through zero with an ε₂ under 2, or under 5 if that zero is sharp. The strongest peak of energy loss can lie far higher. Over 8 eV ε₁ often grazes zero, so the plasmon can be many eV wide, and another zero could have counted. Its energy hasn't been tested against measurement."], "values": {"unscreened_plasma_energy_of_free_electrons_eV": 2.48, "least_unscreened_plasma_energy_over_polarisations_eV": 1.43, "polarisation_of_plasmon_and_onset": "across c", "lowest_plasmon_eV": 9.14, "interband_onset_eV": null, "reflectance_percent": {"450 nm": 50, "550 nm": 53, "633 nm": 58, "650 nm": 59}, "permittivity_at_633_nm": {"ε1": -2.8, "ε2": 22}, "interband_ε2": {"0.5 eV": 37, "0.75 eV": 42, "1 eV": 30, "1.25 eV": 31, "1.5 eV": 32, "2 eV": 21, "3 eV": 14, "5 eV": 7.1}, "plasmonic_quality_−ε1/ε2_at_633_nm": 0.13, "colour_CIELAB": {"L*": 78, "a*": 3, "b*": 4, "C*": 5}, "sunlight_absorbed_by_an_opaque_piece_percent": 44, "daylight_through_a_10_nm_film_percent": 25, "width_of_hyperbolic_range_eV": 0.0, "absorption_of_a_small_sphere_in_water_um2_per_um3": {"400 to 700 nm": 15, "700 to 1350 nm": 4.5}, "mean_interband_ε2_from_800_to_2500_nm": 34}, "structure": {"cell": {"a": 5.444, "c": 27.042}, "sites": [["Sr", "3a", 0, 0, 0], ["La", "6c", 0, 0, 0.1369], ["Pd", "3b", 0, 0, 0.5], ["Pd", "6c", 0, 0, 0.3329], ["Pd", "18h", 0.1654, 0.8346, 0.249]], "relaxed_in": "r²SCAN", "starting_structure": "a calculated one from the Alexandria database"}, "ground_state": {"method": "r²SCAN", "program": "dft", "energy_above_hull_meV_per_atom": 32, "magnetic_order": "none"}, "notes_on_the_results": {"notes": ["The free electrons' plasma energy is 2.48 eV (2.9 across c and 1.4 along c). The plasmon is given for light polarised across c, where the crystal conducts best. That polarisation's ε₁ first rises through zero at 0.47 eV, but with an ε₂ of 45 that is too damped to count as a plasmon. The lowest zero that is sharp, or has little loss, is the plasmon at 9.14 eV.", "For light polarised across c, the ε₂ of the transitions between bands is already over 1 at 0.3 eV, the lowest energy that is looked at, so no onset is given. A clear window, in which it stays under 1 just above the plasmon, is looked for only where the plasmon lies under 5 eV.", "At 633 nm, by axis, ε is 1.9 + 22i across c and −12 + 22i along c. Depending on the polarisation, it reflects 54% across c and 67% along c, a contrast of 13 points.", "The absorption of a small sphere of it in water has no strong, clear peak between 0.5 and 5 eV, but rises to 75 μm² per μm³ by 5 eV. The sphere's plasmon needs ε₁ near −3.5 and a small ε₂.", "From 1.51 eV to 2.98 eV, ε₁ is negative for one polarisation and positive for another, and that is the widest of several such stretches. But to count as hyperbolic it has to be larger in size than ε₂ in both, and no such range is 0.05 eV wide. Within that stretch it comes nearest at 1.73 eV, where ε is 7.9 + 23i across c and −13 + 37i along c."]}, "run_times": {"this_property": ["r²SCAN single point with independent-particle optics (12 atoms, 256 k-points, 239 bands, k·p interpolation between the k-points): 4.5 min on 4 vCPUs (Intel Xeon)."]}}